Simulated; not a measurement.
{"formula": "Ba3Mo2O9", "space_group": "R-3c", "property": "electric field gradients and quadrupole couplings", "method": {"name": "r²SCAN", "program": "dft", "known_error": "In our tests on 74 crystals, 83 quadrupole couplings of various elements lay typically 10% from the measured ones, and within 25% four times in five, though small ones can be far off."}, "notes": ["The gradients are for atoms at rest. Vzz is the tensor's principal value of largest size. A coupling is the size of eQVzz/h, for the isotope's tabulated quadrupole moment Q (Stone, IAEA, INDC(NDS)-0833, 2021). A site's number counts its element's sites in the structure's order.", "The remaining notes are on the crystal's structure and ground state.", "In a wide-gap oxide of Ti, V, Nb, Ta, Mo or W, the gap in r²SCAN is typically 0 to 15% below the measured edge of absorption, by our tests."], "caution": "Some of these results are doubtful; see the notes after them.", "values": {"sites": {"Ba": {"Vzz_1e21_V_per_m2": 2.92, "asymmetry": 0.97, "isotope": "137Ba", "quadrupole_coupling_size_MHz": 16.7, "highest_NQR_line_MHz": 9.56}, "Mo": {"Vzz_1e21_V_per_m2": 8.76, "asymmetry": 0.0, "isotope": "95Mo", "quadrupole_coupling_size_MHz": 4.66, "highest_NQR_line_MHz": 1.4}, "O1": {"Vzz_1e21_V_per_m2": -4.53, "asymmetry": 0.49, "Vzz_axis": "at right angles to c", "isotope": "17O", "quadrupole_coupling_size_MHz": 2.81, "highest_NQR_line_MHz": 0.807}, "O2": {"Vzz_1e21_V_per_m2": -2.8, "asymmetry": 0.26, "Vzz_axis": "at 45° to its shortest bond (to Mo)", "isotope": "17O", "quadrupole_coupling_size_MHz": 1.74, "highest_NQR_line_MHz": 0.514}}}, "structure": {"cell": {"a": 10.131, "c": 13.934}, "sites": [["Ba", "18e", 0.327, 0, 0.25], ["Mo", "12c", 0, 0, 0.1441], ["O", "18e", 0.8537, 0, 0.25], ["O", "36f", 0.0004, 0.161, 0.4102]], "relaxed_in": "r²SCAN", "starting_structure": "a calculated one from the Alexandria database"}, "ground_state": {"method": "r²SCAN", "program": "dft", "energy_above_hull_meV_per_atom": 8, "magnetic_order": "none"}, "notes_on_the_results": {"notes": ["By Löwdin's projections, O1's p orbital along the axis of Vzz holds 1.73 electrons, and the two across it 1.63 each on average; O2's p orbital along the axis of Vzz holds 1.64 electrons, and the two across it 1.58 each on average. These counts move charge from anions to cations, so they compare only between sites with like neighbours, and to about 0.03 electron. In our tests an imbalance of under 0.2 electron followed the gradient poorly.", "Where the asymmetry is near 1, Vzz's sign and axis say little."]}, "run_times": {"this_property": ["r²SCAN single point with electric field gradients (28 atoms, 108 k-points): 9 s on 16 vCPUs (AMD EPYC).", "r²SCAN single point (28 atoms, 108 k-points): 12 s on 16 vCPUs (AMD EPYC).", "Together these used 5.6 vCPU-minutes."]}}